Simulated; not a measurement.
{"formula": "Li3Fe2(PO4)3", "space_group": "R-3", "property": "lattice thermal conductivity", "of": {"temperature_K": 600}, "method": {"name": "the phonons' Boltzmann equation with three-phonon, four-phonon and isotope scattering but none by spins, and wave-like tunnelling between branches, on forces from r²SCAN+U", "program": "The DFT code, phono3py 4.13 and FourPhonon 1.3, with our own scripts for the force constants", "known_error": "In our test of r²SCAN near 300 K on 7 crystals with such strongly damped phonons, it was typically a factor of 1.4 from the measured value, and mostly too low. None of those was a metal or a magnet, or held hydrogen."}, "notes": ["The conductivity is a mean over directions, for the perfect lattice as it is at 0 K, whether or not that survives to this temperature.", "The force constants were fitted to the forces in 48 randomly displaced supercells, with Born charges found by perturbation theory with PBEsol+U, on the crystal as relaxed in that, with a U of 3.5 eV on Fe.", "The forces are those of the ferrimagnetic state that was calculated, at 0 K. Heat that the spins carry is left out, and so is their scattering of phonons. That scattering would lower the lattice's part, above all where the spins are disordered. In our test at 300 K, MnF₂, MnO and MnTe, and NiO and Fe₂O₃ with a U, came out at 0.7 to 1.4 times their measured conductivities, but Cr₂O₃ at 3.4 times.", "The strongest bonds set the cubic forces' share, which says little of a loosely held atom.", "The carriers' medians are weighted by the heat that each mode carries, and that of the free path needn't be the product of the other two. These medians follow whichever modes still carry the heat, so more scattering can raise them.", "Branches are counted from the lowest at each wavevector.", "The phonons' mesh has 225 wavevectors, and a listed mode's share of the heat is that of all its equivalent wavevectors together. The modes nearest Γ also stand for the longer waves that the mesh misses, so their shares, and those of the lowest frequencies, depend on the mesh. The four-phonon rates are sampled at random, so the lifetime and share of a mode that is scattered mostly that way can be far off.", "Tunnelling between branches is in the conductivity, and is left out of the shares of the heat and of the medians.", "An element's sites are numbered in the order in which the structure lists them.", "The heat capacity and the diffusivity too are the vibrations' alone.", "Wavevectors q are in the reciprocal axes of the conventional cell.", "The remaining notes are on the crystal's structure and ground state.", "A real form can lie above another if it is made at high pressure or temperature. DFT can also misrank two forms, as r²SCAN puts rutile above anatase, and hcp Co above bcc.", "In our tests on oxides, the gap in r²SCAN with a U missed measured ones by 0.5 eV on average, and was about as often too wide as too narrow.", "r²SCAN+U can choose the wrong magnetic order, or give one to a crystal that really has none."], "caution": "Some of these results are doubtful; see the notes after them.", "values": {"conductivity_W_per_m_K": 1.9, "conductivity_by_axis_W_per_m_K": {"a": 1.9, "b": 1.9, "c": 1.8}, "isotopically_pure_conductivity_W_per_m_K": 1.9, "conductivity_in_100_nm_grains_W_per_m_K": 1.7, "conductivity_by_axis_within_one_100_nm_grain_W_per_m_K": {"a": 1.8, "b": 1.8, "c": 1.7}, "frequency_below_which_heat_is_carried_in_100_nm_grains_cm-1": {"50%": 69, "90%": 218}, "percent_of_heat_by_the_lowest_three_branches_in_100_nm_grains": 72, "lattice_thermal_diffusivity_mm2_per_s": 0.59, "isochoric_heat_capacity_MJ_per_m3_K": 3.19, "heat_carriers": {"median_free_path_nm": 13, "median_speed_km_per_s": 3.7, "median_lifetime_ps": 2.5, "percent_of_heat_capacity_that_carries_half_the_heat": 0.33}, "frequency_below_which_heat_is_carried_cm-1": {"50%": 66, "90%": 189}, "percent_of_heat_by_frequency_cm-1": {"0 to 50": 40, "50 to 100": 37, "100 to 150": 8, "150 to 200": 6, "200 to 250": 2, "250 to 300": 2, "300 to 350": 1, "over 350": 5}, "percent_of_heat_by_branch": {"1": 23, "2": 33, "3": 20, "4": 1, "5": 1, "6": 0, "7 to 120": 20}, "modes_that_carry_the_most_heat": [{"branch": 2, "at": "q = (1/5, 0, 0)", "equivalent_wavevectors": 6, "frequency_cm-1": 40, "speed_km_per_s": 4.3, "lifetime_ps": 8.0, "percent_of_heat": 7.8}, {"branch": 3, "at": "q = (1/5, 0, 0)", "equivalent_wavevectors": 6, "frequency_cm-1": 69, "speed_km_per_s": 6.8, "lifetime_ps": 2.5, "percent_of_heat": 6.4}, {"branch": 2, "at": "q = (0, 1/5, 1/3)", "equivalent_wavevectors": 6, "frequency_cm-1": 42, "speed_km_per_s": 3.9, "lifetime_ps": 7.5, "percent_of_heat": 5.0}, {"branch": 2, "at": "q = (1/5, 0, 1/3)", "equivalent_wavevectors": 6, "frequency_cm-1": 45, "speed_km_per_s": 4.3, "lifetime_ps": 5.6, "percent_of_heat": 4.5}, {"branch": 1, "at": "q = (0, 1/5, 1/3)", "equivalent_wavevectors": 6, "frequency_cm-1": 39, "speed_km_per_s": 3.6, "lifetime_ps": 6.4, "percent_of_heat": 3.6}, {"branch": 3, "at": "q = (0, 1/5, 1/3)", "equivalent_wavevectors": 6, "frequency_cm-1": 78, "speed_km_per_s": 6.6, "lifetime_ps": 1.9, "percent_of_heat": 3.6}, {"branch": 3, "at": "q = (1/5, 0, 1/3)", "equivalent_wavevectors": 6, "frequency_cm-1": 75, "speed_km_per_s": 6.1, "lifetime_ps": 2.2, "percent_of_heat": 3.5}, {"branch": 1, "at": "q = (1/5, 0, 0)", "equivalent_wavevectors": 6, "frequency_cm-1": 37, "speed_km_per_s": 3.9, "lifetime_ps": 4.2, "percent_of_heat": 3.4}], "heat_capacity_weighted_anharmonic_linewidth_percent_of_frequency": 6.8, "cubic_forces_at_classical_thermal_displacements_percent_of_harmonic": 20, "four_phonon_percent_of_heat_carrying_phonons_scattering": 21, "tunnelling_percent_of_conductivity": 49}, "structure": {"cell": {"a": 8.336, "c": 22.517}, "sites": [["Li", "18f", 0.0206, 0.3825, 0.2147], ["Fe", "6c", 0, 0, 0.151], ["Fe", "6c", 0, 0, 0.3537], ["P", "18f", -0.0004, 0.7086, 0.25], ["O", "18f", 0.0031, 0.1981, 0.6932], ["O", "18f", 0.0506, 0.8362, 0.5882], ["O", "18f", 0.0927, 0.8545, 0.1986], ["O", "18f", 0.0973, 0.8655, 0.8974]], "relaxed_in": "r²SCAN+U (U = 2.5 eV on Fe)", "starting_structure": "a measured one from the Crystallography Open Database"}, "ground_state": {"method": "r²SCAN+U", "program": "dft", "energy_above_hull_meV_per_atom": 6, "magnetic_order": "ferrimagnetic"}, "notes_on_the_results": {"notes": ["The conductivity would be 17% higher without four-phonon scattering, and unchanged in the relaxation-time approximation.", "Our own correction for the longest sound waves, which phono3py's mesh samples poorly, gives 9% of the conductivity.", "The grains' walls are taken to scatter every phonon. The conductivity in grains includes 0.91 W/(m K) of tunnelling, which was calculated again with the walls' scattering added to the modes' widths. The values by axis within one grain include tunnelling.", "Tunnelling isn't calculated again for the mean values without four-phonon scattering and with one isotope of each element, but is held at 0.91 W/(m K).", "By the fitted force constants, the lowest optical mode at Γ is 115 cm⁻¹, with 73% of its kinetic energy on O (32% on O1 and 18% on O3) and 19% on P; and the lowest mode of the waves that double the cell, at q = (1/2, 0, 1/2), is 74 cm⁻¹, with 61% of its kinetic energy on O (30% on O1 and 13% on O2), 23% on Fe (12% on Fe2 and 11% on Fe1) and 13% on P. A mode can be low because its atoms are heavy, so these shares needn't show which atom is held most loosely.", "At 600 K its phonons are strongly damped. Heat then also shifts their frequencies, which is left out, and can change the value by a third or more.", "A separate calculation of its harmonic spectrum, by frozen waves, found no imaginary mode at its own wavevectors.", "The remaining notes are on the crystal's structure and ground state.", "The crystal lies 6 meV per atom above another structure of this formula, one from the Materials Project in space group P2_1/c.", "Its opposed Fe moments are equal, as in an antiferromagnet, and it counts as ferrimagnetic only because no symmetry relates their sites."]}, "run_times": {"this_property": ["Drawing of randomly displaced supercells: 4 s on 4 vCPUs (AMD EPYC).", "r²SCAN+U single point, 52 runs (spin-polarised): from 13 s (120 atoms, 2 k-points) to 3.0 min (200 atoms, 4 k-points) on 16 vCPUs, summing to 38 min.", "PBEsol+U single point (40 atoms, 25 k-points, spin-polarised): 24 s on 4 vCPUs (Intel Xeon).", "PBEsol+U single point (40 atoms, 98 k-points, spin-polarised): 14 s on 16 vCPUs (AMD EPYC).", "PBEsol+U relaxation (40 atoms, 25 k-points, spin-polarised, 5 steps): 9 s on 16 vCPUs (AMD EPYC).", "PBEsol+U single point with band energies, 3 runs (40 atoms, 98 k-points, spin-polarised): from 21 s (bands at 15 k-points) to 27 s (bands at 47 k-points) on 16 vCPUs (AMD EPYC), summing to 71 s.", "PBEsol+U DFPT permittivity and Born charges with their ground state (40 atoms, 50 k-points, further k-points of its own for the field's response, spin-polarised): 2.3 min on 16 vCPUs (Intel Xeon).", "phono3py and FourPhonon, phonon Boltzmann transport with three-phonon scattering and randomly sampled four-phonon processes, after a fit of force constants to given forces (40 atoms, 225 three-phonon q-points): 12 min on 16 vCPUs (AMD EPYC).", "Together these used 15 vCPU-hours."]}}